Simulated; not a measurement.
{"formula": "Si5H8Cl4", "space_group": "I-4", "property": "lattice thermal conductivity", "of": {"temperature_K": 300}, "method": {"name": "the phonons' Boltzmann equation with three-phonon, four-phonon and isotope scattering, and wave-like tunnelling between branches, on forces from r²SCAN+rVV10", "program": "The DFT code, phono3py 4.13 and FourPhonon 1.3, with our own scripts for the force constants", "known_error": "In our tests near 300 K, some in PBEsol, crystals that were too anharmonic for this method or had imaginary modes came out at 0.3 to 4 times the measured value."}, "notes": ["An element's sites are numbered in the order in which the structure lists them.", "Wavevectors q are in the reciprocal axes of the conventional cell. After ≡ comes the shortest equivalent one.", "The remaining notes are on the crystal's structure and ground state.", "In a crystal of molecules, the gap in r²SCAN+rVV10 was typically 35 to 45% narrower than by G₀W₀ in our tests."], "caution": "Some of these results are doubtful; see the notes after them.", "values": {"conductivity_W_per_m_K": null}, "structure": {"cell": {"a": 9.075, "c": 6.914}, "sites": [["Si", "2a", 0, 0, 0], ["Si", "8g", 0.0681, 0.1945, 0.2051], ["H", "8g", 0.0094, 0.174, 0.4029], ["H", "8g", 0.0267, 0.3412, 0.1286], ["Cl", "8g", 0.193, 0.7033, 0.7636]], "relaxed_in": "r²SCAN+rVV10", "starting_structure": "a measured one from the Crystallography Open Database"}, "ground_state": {"method": "r²SCAN+rVV10", "program": "dft", "energy_above_hull_meV_per_atom": 32, "magnetic_order": "none"}, "notes_on_the_results": {"notes": ["The conductivity isn't settled, since the calculation gives its phonons a mean width of 8.1% of their frequencies, which is too wide for the method, whose limit is 8%. That width may be the method's error, since the crystal has stiff bonds, with phonons up to 2257 cm⁻¹, and where such bonds swing, as in a molecular ion, this method can overstate four-phonon scattering. Without four-phonon scattering, whose calculated rates are unsure once they are so high, the mean width would be 2.4%. The fitted force constants give no imaginary phonon.", "Much of the heat would pass by tunnelling between modes, which this method overestimates in a crystal of weakly bound layers, chains or molecules. The solution itself came to 0.83 W/(m K), as a mean over directions. That and the figures below may be far off, and count as no values. In our tests, crystals that were too anharmonic mostly came out at 0.4 to 0.9 times their measured conductivities, but CuI at 4 times. The force constants were fitted to the forces in 82 randomly displaced supercells, with Born charges found by perturbation theory with r²SCAN.", "By direction, the solution came to 0.78 W/(m K) in the plane of a and b, and 0.92 along c. The lowest isn't settled, since much of it is tunnelling between modes, which this method overestimates across weakly bound layers or chains.", "The heat capacity is 1.47 MJ/(m³ K). In displacements as large as classical thermal motion's, the cubic forces are 18% of the harmonic ones. The strongest bonds set that figure, which says little of a loosely held atom. Over all the modes, most of which carry little heat, the phonons' widths are on average 8.1% of their frequencies, and would be 2.4% without four-phonon scattering. Four-phonon collisions make 19% of the scattering of those that carry the heat.", "Half of the heat is carried by phonons below 35 cm⁻¹, and nine tenths below 67, in a spectrum that reaches 2257 and whose widest gap runs from 933 to 2224. Half is carried by free paths of over 7.9 nm, in modes that hold 0.77% of the heat capacity. Half is carried by phonons that are faster than 2.0 km/s, and half by those that live longer than 3.7 ps. These medians follow whichever modes still carry the heat, so more scattering can raise them.", "By frequency, 16% of the heat is carried below 20 cm⁻¹, and from there, in steps of 10 cm⁻¹, the shares are 22, 24, 15, 9, 4, 3 and 2%, with 5% above 90. By branch, counted from the lowest at each wavevector, the first 6 carry 28, 32, 27, 3, 2 and 1%, and the other 45 together 6%.", "These are the 8 modes with the largest shares of the heat on this mesh of 350 wavevectors, each with its number of equivalent wavevectors, its frequency, speed and lifetime, and their joint share: branch 1 at q = (1/5, 0, 0), ×4, 16 cm⁻¹, 2.1 km/s, 18 ps, 6.1%; branch 3 at q = (1/5, 0, 1/7), ×8, 36 cm⁻¹, 3.3 km/s, 4.2 ps, 5.5%; branch 2 at q = (1/5, 0, 1/7), ×8, 22 cm⁻¹, 2.0 km/s, 9.9 ps, 5.0%; branch 3 at q = (1/5, 0, 0), ×4, 26 cm⁻¹, 3.4 km/s, 5.6 ps, 5.0%; branch 2 at q = (1/5, 0, 0), ×4, 17 cm⁻¹, 2.3 km/s, 12 ps, 4.6%; branch 3 at q = (1/5, 1/5, 1/7), ×8, 43 cm⁻¹, 2.8 km/s, 3.7 ps, 3.3%; branch 3 at q = (1/5, 1/5, 0), ×4, 36 cm⁻¹, 3.2 km/s, 4.9 ps, 3.1%; branch 1 at q = (1/5, 0, 1/7), ×8, 22 cm⁻¹, 2.1 km/s, 5.1 ps, 2.8%. The modes nearest Γ also stand for the longer waves that the mesh misses, so their shares, and those of the lowest frequencies, depend on the mesh. The four-phonon rates are sampled at random, so the lifetime and share of a mode that is scattered mostly that way can be far off.", "It would be 18% higher without four-phonon scattering, the same with one isotope of each element, and the same by relaxation times. Tunnelling between modes gives 50% of it, or 0.41 W/(m K), which is left out of the shares of the heat above. Our own correction for the longest sound waves, which phono3py's mesh samples poorly, gives 9% of the conductivity. In grains of 100 nm, whose walls scatter every phonon, it is 0.78 W/(m K), or 94% as much. That includes 0.41 W/(m K) of tunnelling, which was calculated again with the walls' scattering added to the modes' widths. Of the heat in those grains, tunnelling aside, half is carried below 36 cm⁻¹ and nine tenths below 72, and the lowest three branches carry 85%. Tunnelling isn't calculated again for the mean values without four-phonon scattering and with one isotope of each element, but is held at 0.41 W/(m K).", "By the fitted force constants, the lowest optical mode at Γ is 61 cm⁻¹, with 86% of its kinetic energy on Cl and 13% on Si (13% on Si2); and the lowest mode of the waves that double the cell, at the zone-boundary point q = (0, 0, 1) ≡ (1, 0, 0), is 41 cm⁻¹, moving the atoms mostly perpendicular to c, with 72% of its kinetic energy on Cl and 26% on Si (26% on Si2). A mode can be low because its atoms are heavy, so these shares needn't show which atom is held most loosely.", "At 300 K its phonons are strongly damped. Heat then also shifts their frequencies, which is left out, and can change the value by a third or more. The widths and the four-phonon share may be too high, and the conductivity too low, since the crystal has stiff bonds, with phonons up to 2257 cm⁻¹, and where such bonds swing, as in a molecular ion, this method can overstate four-phonon scattering. Hydrogen's zero-point motion is large, and its effect on the force constants is left out. In our test, r²SCAN gave LiH 1.5 times its measured conductivity, and NaH 3 times a pressed pellet's.", "A separate calculation of its harmonic spectrum, by frozen waves, found no imaginary mode at its own wavevectors."]}, "run_times": {"this_property": ["Drawing of randomly displaced supercells: 2 s on 4 vCPUs (Intel Xeon).", "r²SCAN+rVV10 single point, 84 runs: from 3 s (51 atoms, 4 k-points) to 17 s (85 atoms, 2×2×2 k-mesh) on 16 vCPUs, summing to 12 min.", "r²SCAN+rVV10 single point, 2 runs (68 atoms, 2 k-points): 22 s each on 4 vCPUs (Intel Xeon).", "r²SCAN DFPT permittivity and Born charges with their ground state (17 atoms, 32 k-points, further k-points of its own for the field's response): 19 s on 16 vCPUs (Intel Xeon).", "phono3py and FourPhonon, phonon Boltzmann transport with three-phonon scattering and randomly sampled four-phonon processes, after a fit of force constants to given forces (17 atoms, 350 three-phonon q-points): 3.1 min on 16 vCPUs (AMD EPYC).", "Together these used 4.1 vCPU-hours."]}}